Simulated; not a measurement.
{"formula": "K2BaMo2O8", "space_group": "R-3m", "property": "dielectric response", "method": {"name": "r²SCAN perturbation theory, at 0 K", "program": "dft"}, "notes": ["The indices and the reflectance, at normal incidence, hold well below the gap and above the vibrations, and the polarisability is by Clausius and Mossotti's relation. A single permittivity is a mean over directions, and the single index and the reflectance follow from the mean electronic permittivity. The principal indices are listed lowest first, and the birefringence is their spread.", "Tensors have x along a and y in the plane of a and b, and a Born tensor is that of the atom at its site's listed position, with a row for each direction of the field. An element's sites are numbered in the structure's order.", "The listed frequencies are harmonic, at Γ and transverse, with each degenerate set given once, and a negative one is imaginary. Stability away from Γ wasn't calculated.", "The remaining notes are on the crystal's structure and ground state.", "In a wide-gap oxide of Ti, V, Nb, Ta, Mo or W, the gap in r²SCAN is typically 0 to 15% below the measured edge of absorption, by our tests."], "caution": "Some of these results are doubtful; see the notes after them.", "structure": {"cell": {"a": 5.999, "c": 21.411}, "sites": [["K", "6c", 0, 0, 0.1963], ["Ba", "3a", 0, 0, 0], ["Mo", "6c", 0, 0, 0.4041], ["O", "6c", 0, 0, 0.3217], ["O", "18h", 0.1613, 0.8387, 0.5694]], "relaxed_in": "r²SCAN", "starting_structure": "a calculated one from the Materials Cloud three-dimensional crystals database, as copied in the data set Massive Atomic Diversity"}, "values": {"static_permittivity": null, "electronic_permittivity": 2.94, "ionic_permittivity": null, "refractive_index": 1.71, "principal_refractive_indices": [1.679, 1.732, 1.732], "birefringence": 0.053, "reflectance_below_the_gap": 0.069, "electronic_polarisability_Å3_per_formula_unit": 20.9, "static_permittivity_tensor": null, "electronic_permittivity_tensor": [[3.0, 0, 0], [0, 3.0, 0], [0, 0, 2.82]], "born_charges_e": [{"site": "K", "mean": 1.36, "tensor": [[1.24, 0, 0], [0, 1.24, 0], [0, 0, 1.58]]}, {"site": "Ba", "mean": 2.73, "tensor": [[2.99, 0, 0], [0, 2.99, 0], [0, 0, 2.2]]}, {"site": "Mo", "mean": 3.45, "tensor": [[3.56, 0, 0], [0, 3.56, 0], [0, 0, 3.23]]}, {"site": "O1", "mean": -1.36, "tensor": [[-0.88, 0, 0], [0, -0.88, 0], [0, 0, -2.33]]}, {"site": "O2", "mean": -1.6, "tensor": [[-2.32, 0.89, 0.29], [0.89, -1.29, -0.16], [0.32, -0.19, -1.19]]}], "infrared_active_frequencies_cm-1": [-28, 93, 132, 147, 168, 315, 331, 332, 834, 858, 919], "permittivity_that_each_adds": null, "other_optical_frequencies_cm-1": [58, 77, 80, 111, 112, 132, 160, 314, 351, 384, 831, 861, 918], "highest_polar_longitudinal_frequency_cm-1": 925}, "ground_state": {"method": "r²SCAN", "program": "dft", "energy_above_hull_meV_per_atom": 0, "magnetic_order": "none"}, "notes_on_the_results": {"notes": ["The static permittivity is too unsure to count as a result. A vibration at Γ is imaginary, at 28i cm⁻¹, so in r²SCAN the crystal would distort, unless zero-point motion or heat holds it. The ions' response holds only at a minimum. Moving the atoms along the vibration at 28i cm⁻¹ would lower the space group to Cm or C2, or further, depending on how its components are combined. From the electrons and the real vibrations alone, the static permittivity would be 8.88 in the plane of a and b and 5.64 along c, with a mean of 7.80. That leaves out a polar vibration that came out imaginary or at zero, so a real crystal's value may be far higher for a field along that vibration's dipole.", "The lowest optical vibration's kinetic energy is 47% O and 44% Ba, and the highest one's 100% O.", "By site, the lowest vibration's kinetic energy is 44% Ba, 35% O1 and 12% O2.", "The structure's symmetry forbids piezoelectricity."], "on_the_method": {"known_error": "In our tests against measurements, in r²SCAN, electronic permittivities under 5, in transition metals' compounds, were typically 10% off (4 crystals)."}}, "run_times": {"this_property": ["r²SCAN DFPT Γ-point phonons, permittivity and Born charges with their ground state (13 atoms, 50 k-points, further k-points of its own for the field's response): 20 s on 16 vCPUs (AMD EPYC)."]}}